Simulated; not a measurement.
{"formula": "Sr2VO4Cl", "space_group": "Pbcm", "property": "lattice thermal conductivity", "of": {"temperature_K": 600}, "method": {"name": "the phonons' Boltzmann equation with three-phonon, four-phonon and isotope scattering, and wave-like tunnelling between branches, on forces from r²SCAN", "program": "The DFT code, phono3py 4.13 and FourPhonon 1.3, with our own scripts for the force constants", "known_error": "In our test of r²SCAN near 300 K on 7 crystals with such strongly damped phonons, it was typically a factor of 1.4 from the measured value, and mostly too low."}, "notes": ["The crystal is taken as perfectly ordered, and any mixing of its elements on one kind of site, as in a solid solution, would usually lower the conductivity, and greatly if their masses differ widely.", "The conductivity is a mean over directions, for the perfect lattice as it is at 0 K, whether or not that survives to this temperature.", "The force constants were fitted to the forces in 46 randomly displaced supercells, with Born charges found by perturbation theory with r²SCAN.", "The strongest bonds set the cubic forces' share, which says little of a loosely held atom.", "The carriers' medians are weighted by the heat that each mode carries, and that of the free path needn't be the product of the other two. These medians follow whichever modes still carry the heat, so more scattering can raise them.", "Branches are counted from the lowest at each wavevector.", "The phonons' mesh has 245 wavevectors, and a listed mode's share of the heat is that of all its equivalent wavevectors together. The modes nearest Γ also stand for the longer waves that the mesh misses, so their shares, and those of the lowest frequencies, depend on the mesh. The four-phonon rates are sampled at random, so the lifetime and share of a mode that is scattered mostly that way can be far off.", "Tunnelling between branches is in the conductivity, and is left out of the shares of the heat and of the medians.", "An element's sites are numbered in the order in which the structure lists them.", "Wavevectors q are in the reciprocal axes of the conventional cell.", "The remaining notes are on the crystal's structure and ground state.", "In our tests on thirteen oxides of pentavalent V, the gap in r²SCAN was from 13% narrower than the measured one to 30% wider, and more often wider."], "caution": "Some of these results are doubtful; see the notes after them.", "values": {"conductivity_W_per_m_K": 1.3, "conductivity_by_axis_W_per_m_K": {"a": 1.1, "b": 1.4, "c": 1.3}, "isotopically_pure_conductivity_W_per_m_K": 1.3, "conductivity_in_100_nm_grains_W_per_m_K": 1.2, "conductivity_by_axis_within_one_100_nm_grain_W_per_m_K": {"a": 1.0, "b": 1.3, "c": 1.2}, "frequency_below_which_heat_is_carried_in_100_nm_grains_cm-1": {"50%": 62, "90%": 338}, "percent_of_heat_by_the_lowest_three_branches_in_100_nm_grains": 48, "lattice_thermal_diffusivity_mm2_per_s": 0.58, "isochoric_heat_capacity_MJ_per_m3_K": 2.18, "heat_carriers": {"median_free_path_nm": 4.4, "median_speed_km_per_s": 2.2, "median_lifetime_ps": 2.1, "percent_of_heat_capacity_that_carries_half_the_heat": 1.6}, "frequency_below_which_heat_is_carried_cm-1": {"50%": 58, "90%": 252}, "percent_of_heat_by_frequency_cm-1": {"0 to 100": 72, "100 to 200": 16, "200 to 300": 3, "300 to 400": 2, "400 to 500": 2, "500 to 600": 0, "600 to 700": 0, "700 to 800": 0, "800 to 900": 5, "over 900": 1}, "percent_of_heat_by_branch": {"1": 22, "2": 18, "3": 12, "4": 3, "5": 3, "6": 4, "7 to 96": 38}, "modes_that_carry_the_most_heat": [{"branch": 3, "at": "q = (0, 1/7, 0)", "equivalent_wavevectors": 2, "frequency_cm-1": 35, "speed_km_per_s": 5.2, "lifetime_ps": 7.7, "percent_of_heat": 2.8}, {"branch": 1, "at": "q = (0, 0, 1/5)", "equivalent_wavevectors": 2, "frequency_cm-1": 14, "speed_km_per_s": 2.4, "lifetime_ps": 26, "percent_of_heat": 1.7}, {"branch": 3, "at": "q = (0, 0, 1/5)", "equivalent_wavevectors": 2, "frequency_cm-1": 30, "speed_km_per_s": 4.5, "lifetime_ps": 7.3, "percent_of_heat": 1.7}, {"branch": 1, "at": "q = (1/7, 1/7, 1/5)", "equivalent_wavevectors": 8, "frequency_cm-1": 32, "speed_km_per_s": 2.7, "lifetime_ps": 5.2, "percent_of_heat": 1.6}, {"branch": 1, "at": "q = (1/7, 0, 0)", "equivalent_wavevectors": 2, "frequency_cm-1": 17, "speed_km_per_s": 2.2, "lifetime_ps": 20, "percent_of_heat": 1.6}, {"branch": 1, "at": "q = (1/7, 1/7, 0)", "equivalent_wavevectors": 4, "frequency_cm-1": 25, "speed_km_per_s": 2.6, "lifetime_ps": 9.3, "percent_of_heat": 1.6}, {"branch": 2, "at": "q = (1/7, 0, 1/5)", "equivalent_wavevectors": 4, "frequency_cm-1": 31, "speed_km_per_s": 3.3, "lifetime_ps": 5.7, "percent_of_heat": 1.5}, {"branch": 1, "at": "q = (0, 1/7, 1/5)", "equivalent_wavevectors": 4, "frequency_cm-1": 22, "speed_km_per_s": 2.7, "lifetime_ps": 9.7, "percent_of_heat": 1.5}], "heat_capacity_weighted_anharmonic_linewidth_percent_of_frequency": 5.6, "cubic_forces_at_classical_thermal_displacements_percent_of_harmonic": 22, "four_phonon_percent_of_heat_carrying_phonons_scattering": 16, "tunnelling_percent_of_conductivity": 35}, "structure": {"cell": {"a": 6.554, "b": 7.505, "c": 11.493}, "sites": [["Sr", "4c", 0.1242, 0.25, 0], ["Sr", "4d", 0.364, 0.5335, 0.25], ["V", "4c", 0.6272, 0.25, 0], ["O", "8e", 0.2168, 0.5738, 0.0293], ["O", "8e", 0.4716, 0.2259, 0.619], ["Cl", "4d", 0.0121, 0.8118, 0.25]], "relaxed_in": "r²SCAN", "starting_structure": "a calculated one from the Materials Project"}, "ground_state": {"method": "r²SCAN", "program": "dft", "energy_above_hull_meV_per_atom": 0, "magnetic_order": "none"}, "notes_on_the_results": {"notes": ["The conductivity would be 17% higher without four-phonon scattering, and unchanged in the relaxation-time approximation.", "Our own correction for the longest sound waves, which phono3py's mesh samples poorly, gives 7% of the conductivity.", "The grains' walls are taken to scatter every phonon. The conductivity in grains includes 0.44 W/(m K) of tunnelling, which was calculated again with the walls' scattering added to the modes' widths. The values by axis within one grain include tunnelling.", "Tunnelling isn't calculated again for the mean values without four-phonon scattering and with one isotope of each element, but is held at 0.43 W/(m K).", "By the fitted force constants, the lowest optical mode at Γ is 46 cm⁻¹, with 83% of its kinetic energy on Cl and 13% on Sr (11% on Sr1); and the lowest mode of the waves that double the cell, at q = (0, 0, 1/2), is 35 cm⁻¹, moving the atoms mostly along a, with 56% of its kinetic energy on Sr (28% on Sr1 and 28% on Sr2), 19% on O and 16% on V. Under 40 cm⁻¹ the fit can be off by tens of cm⁻¹, and can hide a weak instability. A mode can be low because its atoms are heavy, so these shares needn't show which atom is held most loosely.", "At 600 K its phonons are strongly damped. Heat then also shifts their frequencies, which is left out, and can change the value by a third or more.", "A separate calculation of its harmonic spectrum, by frozen waves, found no imaginary mode at its own wavevectors."]}, "run_times": {"this_property": ["Drawing of randomly displaced supercells: 3 s on 4 vCPUs (Intel Xeon).", "r²SCAN single point, 50 runs: from 8 s (96 atoms, 2 k-points) to 59 s (160 atoms, 6 k-points) on 16 vCPUs (AMD EPYC), summing to 19 min.", "r²SCAN DFPT permittivity and Born charges with their ground state (32 atoms, 18 k-points, further k-points of its own for the field's response): 27 s on 16 vCPUs (AMD EPYC).", "phono3py and FourPhonon, phonon Boltzmann transport with three-phonon scattering and randomly sampled four-phonon processes, after a fit of force constants to given forces (32 atoms, 245 three-phonon q-points): 10 min on 16 vCPUs (AMD EPYC).", "Together these used 8.0 vCPU-hours."]}}